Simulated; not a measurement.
{"formula": "CaMg6Ga2", "space_group": "P4/mmm", "property": "electric field gradients and quadrupole couplings", "method": {"name": "r²SCAN", "program": "dft", "known_error": "In our tests on 74 crystals, 83 quadrupole couplings of various elements lay typically 10% from the measured ones, and within 25% four times in five, though small ones can be far off."}, "notes": ["The gradients are for atoms at rest. Vzz is the tensor's principal value of largest size. A coupling is the size of eQVzz/h, for the isotope's tabulated quadrupole moment Q (Stone, IAEA, INDC(NDS)-0833, 2021). A site's number counts its element's sites in the structure's order."], "caution": "Some of these results are doubtful; see the notes after them.", "values": {"sites": {"Ca": {"Vzz_1e21_V_per_m2": 0.66, "asymmetry": 0.0, "isotope": "43Ca", "quadrupole_coupling_size_MHz": 0.653, "highest_NQR_line_MHz": 0.14}, "Mg1": {"Vzz_1e21_V_per_m2": -0.54, "asymmetry": 0.0, "isotope": "25Mg", "quadrupole_coupling_size_MHz": 2.58, "highest_NQR_line_MHz": 0.775}, "Mg2": {"Vzz_1e21_V_per_m2": 0.17, "asymmetry": 0.0, "isotope": "25Mg", "quadrupole_coupling_size_MHz": 0.806, "highest_NQR_line_MHz": 0.242}, "Mg3": {"Vzz_1e21_V_per_m2": 0.73, "asymmetry": 0.89, "isotope": "25Mg", "quadrupole_coupling_size_MHz": 3.51, "highest_NQR_line_MHz": 0.944}, "Ga": {"Vzz_1e21_V_per_m2": 0.03}}}, "structure": {"cell": {"a": 4.454, "c": 10.294}, "sites": [["Ca", "1a", 0, 0, 0], ["Mg", "1b", 0, 0, 0.5], ["Mg", "1d", 0.5, 0.5, 0.5], ["Mg", "4i", 0, 0.5, 0.2772], ["Ga", "2h", 0.5, 0.5, 0.1189]], "relaxed_in": "r²SCAN", "starting_structure": "a calculated one from the Alexandria database"}, "ground_state": {"method": "r²SCAN", "program": "dft", "energy_above_hull_meV_per_atom": 8, "magnetic_order": "none"}, "notes_on_the_results": {"notes": ["At Ga, a coarser mesh of k-points changes the gradient by 121%.", "By Löwdin's projections, Ga's p orbital along the axis of Vzz holds 1.02 electrons, and the two across it 1.11 each on average. These counts move charge from anions to cations, so they compare only between sites with like neighbours, and to about 0.03 electron. In our tests an imbalance of under 0.2 electron followed the gradient poorly.", "At Ca, Mg1, Mg2 and Mg3, a coarser mesh of k-points may change the gradient by up to a quarter, or by 0.04 × 10²¹ V/m² where it is small.", "At Ga the asymmetry comes out as 0.00, with Vzz along c (towards a neighbouring Ga), and 69Ga's coupling and highest NQR line as 0.128 and 0.064 MHz. Only Vzz is given as a value, and it shows only that the gradient is near zero, since in a metal so small a one may be mostly the k-mesh's noise.", "Where the asymmetry is near 1, Vzz's sign and axis say little."]}, "run_times": {"this_property": ["r²SCAN single point with electric field gradients (9 atoms, 1,960 k-points): 12 s on 16 vCPUs (AMD EPYC).", "r²SCAN single point with electric field gradients (9 atoms, 968 k-points): 18 s on 4 vCPUs (AMD EPYC).", "r²SCAN single point (9 atoms, 432 k-points): 21 s on 4 vCPUs (AMD EPYC).", "Together these used 5.8 vCPU-minutes."]}}